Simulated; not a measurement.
{"formula": "Hg3Se2Cl2", "space_group": "I2_13", "property": "point defect", "of": {"defect": "Hg on Se's site"}, "method": {"name": "r²SCAN+rVV10 supercell at one k-point, searched from several starting structures in PBEsol, corrected for its size, and set against HSE06's band edges", "program": "VASP 6.6.1, with our DFT code for the band edges and the permittivity, and pydefect 0.10.1 for the correction"}, "notes": ["Charges from +2 to −4 were calculated, in a supercell of 56 atoms whose images lie 12.8 Å apart. There, at one mean-value k-point, away from Γ, VASP relaxed 22 defect structures with PBEsol, and then, with r²SCAN+rVV10, the best at each charge that the defect held. A relaxation stops, often at its first step in the second functional, once it is predicted to gain under 4 meV more in the first or 8 meV in the second, and that gain is counted. One that runs out of steps may have up to 50 meV left. The size correction (after Kumagai and Oba) uses a static permittivity of 14.2.", "The remaining notes are on the crystal's structure and ground state.", "The gap in r²SCAN+rVV10 is typically 20 to 30% too narrow, by our tests."], "caution": "Some of these results are doubtful; see the notes after them.", "values": {"host_band_gap_eV": 2.89, "stable_charges": null, "transition_levels": [{"charges": "+2/0", "above_valence_band_eV": 1.61, "below_conduction_band_eV": 1.28}, {"charges": "0/-2", "above_valence_band_eV": 2.58, "below_conduction_band_eV": 0.3}], "formation_energy_with_fermi_level_at_valence_band_top_eV": {"+2": -2.05, "+1": -0.26, "0": 1.17, "-1": 3.96, "-2": 6.33, "-3": 9.39, "-4": 12.34}, "formation_energy_with_fermi_level_in_mid_gap_eV": 0.84, "growth_for_these_energies": {"favours_the_defect": "most", "chemical_potentials_from_elements_at_0_K_eV": {"Hg": 0.0, "Se": -0.58}, "in_equilibrium_with": ["elemental Hg", "solid HgCl from the Materials Project"]}, "opposite_growth": {"chemical_potentials_from_elements_at_0_K_eV": {"Hg": -0.57, "Se": 0.0}, "in_equilibrium_with": ["Cl₂ gas at 1000 K and 1 bar", "elemental Se"], "adds_to_formation_energy_eV": 1.16}, "capture_of_a_carrier": {"charge_before": 1, "captures": "electron", "zero_phonon_line_eV": 1.46, "relaxation_energy_eV": 0.88, "mean_phonon_energy_meV": 10, "huang_rhys_factor": null, "classical_barrier_to_nonradiative_capture_eV": 0.09, "emission_peak_if_radiative_eV": 0.57, "emission_width_at_300_K_eV": 0.51}}, "structure": {"cell": {"a": 9.058}, "sites": [["Hg", "12b", 0.3084, 0, 0.25], ["Se", "8a", 0.2768, 0.2768, 0.2768], ["Cl", "8a", 0.0189, 0.0189, 0.0189]], "relaxed_in": "r²SCAN+rVV10", "starting_structure": "a measured one from the Crystallography Open Database"}, "ground_state": {"method": "r²SCAN+rVV10", "program": "our DFT code", "energy_above_hull_meV_per_atom": 0, "magnetic_order": "none"}, "notes_on_the_results": {"notes": ["Aligned by the mean electrostatic potential, HSE06's valence-band top lies 0.39 eV below r²SCAN+rVV10's, and its conduction-band bottom 0.28 eV above r²SCAN+rVV10's, whose gap is 2.21 eV with the supercell's settings. These values leave out spin–orbit coupling, which narrows the ground state's gap by 0.02 eV. Unless it is said below, a deep level stays put while those edges move, so its depth changes by that edge's shift.", "The level (+2/0) takes more than one electron at once (negative U), and there the charge +1 lies 0.18 eV higher. The level (0/−2) takes more than one electron at once (negative U), and there the charge −1 lies 0.20 eV higher.", "At a charge of −2, it has 3 Hg at 2.71 Å and 1 Cl at 2.89 Å, where Se had 3 Hg at 2.54 Å, and one Cl atom has moved 0.8 Å towards the defect's site. At a charge of 0, it has 1 Cl at 2.58 Å, 2 Hg at 2.61 to 3.07 Å and 1 Se at 3.32 Å, where Se had 3 Hg at 2.54 Å (of which 1 Hg is now 3.15 Å away), and lies 0.9 Å off the site, and one Cl atom has moved 0.8 Å towards the defect's site. At a charge of +2, it has 2 Cl at 2.52 to 2.86 Å and 2 Hg at 2.77 Å, where Se had 3 Hg at 2.54 Å (of which 1 Hg is now 4.09 Å away), and lies 0.7 Å off the site, and one Hg atom has moved 1.2 Å away from the defect's site.", "At a charge of −4 it or the atoms near it can rearrange, but the best such structure that was found misses being stable by 0.23 eV where it comes nearest: it has 4 Hg at 2.68 to 2.89 Å, where Se had 3 Hg at 2.54 Å, and lies 0.6 Å off the site, and one Hg atom has moved 1.2 Å towards the defect's site.", "At a charge of +1 the defect can capture an electron from the conduction-band bottom, which frees 1.46 eV. The atoms then move, by 26.4 amu^½ Å in mass-weighted distance, and give 0.88 eV to phonons, so the emission peaks at 0.57 eV. Of that relaxation, 0.16 eV is the correction for the cell's size, mostly for the ions' polarisation beyond it. The motion and its forces are only those within the cell. By the forces that set off that motion, the phonons' mean energy is 10 meV, and so the Huang–Rhys factor is 89. That makes the band 0.22 eV wide at half its height in the cold, and 0.51 eV at 300 K. The two states' parabolas cross 0.09 eV up, which is the classical barrier to capture without light. Any error in HSE06's gap passes into these energies. This capture is at the level (+1/0), 1.43 eV above the valence-band top and 1.46 eV below the conduction-band bottom. That isn't among the levels above, since the state at a charge of +1 misses being stable by 0.18 eV where it comes nearest. In that state, with one unpaired electron and 65% of the atoms' spin on two Hg and two Se, it has 2 Cl at 2.64 to 3.06 Å and 2 Hg at 2.73 Å, where Se had 3 Hg at 2.54 Å (of which 1 Hg is now 4.04 Å away), and lies 0.6 Å off the site, and one Hg atom has moved 1.2 Å away from the defect's site. Stiff modes rule the phonons' mean energy, and far softer ones the atoms' motion, so that Huang–Rhys factor can't be trusted. In our tests in GaN, this method's emission peaks were 0.15 to 0.9 eV too low.", "A separate search, for the crystal's doping limits, found this defect lower, with a formation energy at the valence-band top of −3.63 eV at a charge of +4 and −2.26 eV at +3. So which charges are stable isn't settled, nor is any level or energy that this undercuts.", "These numbers aren't settled, and are only for information. The charges that came out stable are +2, 0 and −2.", "Cl₂ is taken as no richer than at 1000 K and 1 bar, and all else is at 0 K. With the Fermi level less than 1.02 eV above the valence-band top its energy is below zero, so it would form until it had pushed the Fermi level back.", "The size correction reaches 1.7 eV, so the energy at a charge of −4 is less sure. Only the nearest neighbours are listed, so longer bonds may be left out. HSE06 often makes so wide a gap too narrow, by a few tenths of an eV or, in the widest, by over 2 eV, so levels may lie further from one edge or both than is given, and one just inside the true gap may be missed. The edges' error also passes into the formation energies of charged states, and of those with a shallow or localised carrier."], "on_the_method": {"known_error": "This sort of defect wasn't checked systematically, but donors' levels deeper than 0.1 eV were 0.4 eV from measured ones on average, and anion vacancies' 0.6 eV; formation energies were 0.5 eV off for Schottky and Frenkel pairs, nearly all in halides, and a like calculation of neutral oxygen vacancies was 0.8 eV off."}}, "run_times": {"this_property": ["Our DFT code, r²SCAN single point, 2 runs (14 atoms): 10 s (3×3×3 k-mesh) and 23 s (5×5×5 k-mesh) on 4 vCPUs (Intel Xeon).", "Our DFT code, r²SCAN single point with band energies, 2 runs (14 atoms, 3×3×3 k-mesh): 20 s (bands at 9 k-points) and 23 s (bands at 22 k-points) on 4 vCPUs (Intel Xeon).", "Our DFT code, HSE06 single point with band energies (14 atoms, 3×3×3 k-mesh, bands at 1 k-point): 30 s on 16 vCPUs (AMD EPYC).", "Our DFT code, r²SCAN single point with band energies (14 atoms, 4×4×4 k-mesh, bands at 4 k-points): 19 s on 4 vCPUs (Intel Xeon).", "Our DFT code, r²SCAN DFPT Γ-point phonons, permittivity and Born charges with their ground state (14 atoms, 4×4×4 k-mesh, further k-points of its own for the field's response): 45 s on 16 vCPUs (AMD EPYC).", "pydefect, finite-size charge corrections, 26 runs: 2 to 3 s each on 4 vCPUs, summing to 59 s.", "Its runs, timed or not, include those on the perfect crystal, and any on an element, but not those behind its hull of competing phases."]}}